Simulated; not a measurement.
{"material": "GaN with Zn on 16.7% of the cation sites and Si on 16.7% of the cation sites, as a (0001) film at 0% biaxial strain", "wanted": "its permittivity, stiffness and piezoelectric constants", "series": ["GaN with 8 X on cation sites and 8 Si on cation sites, in a cell of 48 formula units, as a film at 0% strain: the element X changes", "GaN with 8 Zn on cation sites and 8 X on cation sites, in a cell of 48 formula units, as a film at 0% strain: the element X changes", "GaN with n Zn on cation sites and n Si on cation sites, in a cell of 48 formula units, as a film at 0% strain: the number n changes", "GaN with 8 Zn on cation sites and 8 Si on cation sites, in a cell of 48 formula units, as a film: the strain changes"], "method": "Plane-wave PAW DFT in our DFT code, at 0 K, in a neutral periodic cell of 48 formula units, Ga32Zn8Si8N48, with a smooth cutoff centred at 570 eV (510 in HSE06). Structures were searched with the learned potential PET-MAD, and relaxed on the forces of r²SCAN+rVV10. The cations are in one fixed quasi-random arrangement. The film is a bulk cell with no surfaces, whose plane is held at this strain from the same composition's stress-free wurtzite phase (positive is tensile). Its height is free. Values in r²SCAN, PBEsol and LDA are each relaxed again in that functional, on its own lattice. Gaps are between the last filled and the first empty level on four k-points that include Γ, after a search for lower electronic states, and HSE06's are on the r²SCAN+rVV10 structures. Optical permittivities and Born charges are by perturbation theory, on k-points that our DFT code refines. The ions' harmonic response, the stiffness and the Berry phases are by finite differences on a shifted 2×2×2 k-mesh.", "definitions": "Permittivities are relative and at fixed strain, stiffnesses are at fixed field, and piezoelectric constants are the proper ones. All are those of one domain, with no part from moving walls, hopping defects or a change of phase. Axis 3 is c, from a cation to the anion that it bonds along c, and the tensors are averaged about it. d33f = e33/C33 and e31f = e31 − e33·C13/C33 are a clamped film's, kt² = e33²/(e33² + ε₀·ε33·C33), and the sound speed is the longitudinal one at open circuit. Stiffnesses are the slopes of the stress in the strained state, and C13 is that of σ3. The effective polar frequency is that at which one vibration with all the Born charges' strength would give the ions' part of the permittivity. The shifts are means along axis 3, for a field or a strain along it, and linearity is tested only there. Coordinations are Hoppe's effective ones.", "known_errors": ["Mean errors of r²SCAN+rVV10 against measurements at room temperature, with marks that were set beforehand: undoped wurtzites' stiffness, 5% on 15 values (mark 10%); undoped wurtzites' piezoelectric constants, 17% on 6 values (mark 20%); undoped wurtzites' static permittivity, 8% on 5 values (mark 15%); d33 in wurtzite alloys other than AlScN, 57% on 4 values (mark 30%), which misses; their gain in d33, 37% on 6 changes with doping (mark 50%); wurtzites' optical permittivity, 12% on 11 values (mark 10%) and 37% on 5 changes with doping (mark 50%), which misses.", "For GaN alone, the sizes were off by these amounts: static permittivity +0 to +1% (2 values); stiffness −2 to +5% (5 values); optical permittivity +1% (1 value).", "Most alloys' measured values are films' or resonators', and laboratories differ by up to about half, so that error may not all be the method's. Strained films, GaN's piezoelectric constants and hosts other than AlN, GaN and ZnO weren't checked against measurements.", "Against denser k-meshes, in three alloys, the semilocal permittivities, stiffnesses and e33 moved by 0.2% at most, and the shears' e by under 2%.", "In 8 polar cells VASP, along our DFT code's patterns of shifts, differed on average by 12.6% in the ions' part of ε33, 1.2% in e33 and 0.3% in C33.", "In 12 nitride alloys, the standard deviation between two or three quasi-random arrangements was 0 to 8% in e33, 1 to 12% in d33f and 0 to 5% in ε33."], "phases": {"wurtzite": {"static_permittivity_33": {"r²SCAN+rVV10": 10.88, "r²SCAN": 10.99, "PBEsol": 11.59, "LDA": 11.1}, "static_permittivity_11": {"r²SCAN+rVV10": 9.94, "r²SCAN": 10.02, "PBEsol": 10.56, "LDA": 10.15}, "optical_permittivity_33": {"r²SCAN+rVV10": 5.48, "r²SCAN": 5.46, "PBEsol": 6.0, "LDA": 5.81}, "optical_permittivity_11": {"r²SCAN+rVV10": 5.3, "r²SCAN": 5.29, "PBEsol": 5.79, "LDA": 5.61}, "e33_C_per_m2": {"r²SCAN+rVV10": 0.74, "r²SCAN": 0.67, "PBEsol": 0.72, "LDA": 0.79}, "e31_C_per_m2": {"r²SCAN+rVV10": -0.42, "r²SCAN": -0.38, "PBEsol": -0.42, "LDA": -0.45}, "e15_C_per_m2": {"r²SCAN+rVV10": -0.3, "r²SCAN": -0.27, "PBEsol": -0.29, "LDA": -0.31}, "d33f_pm_per_V": {"r²SCAN+rVV10": 1.88, "r²SCAN": 1.72, "PBEsol": 1.93, "LDA": 1.96}, "e31f_C_per_m2": {"r²SCAN+rVV10": -0.61, "r²SCAN": -0.55, "PBEsol": -0.6, "LDA": -0.66}, "thickness_coupling_kt2_percent": {"r²SCAN+rVV10": 1.4, "r²SCAN": 1.2, "PBEsol": 1.3, "LDA": 1.5}, "C33_GPa": {"r²SCAN+rVV10": 395, "r²SCAN": 389, "PBEsol": 374, "LDA": 402}, "C11_GPa": {"r²SCAN+rVV10": 357, "r²SCAN": 353, "PBEsol": 337, "LDA": 359}, "C12_GPa": {"r²SCAN+rVV10": 135, "r²SCAN": 131, "PBEsol": 128, "LDA": 138}, "C13_GPa": {"r²SCAN+rVV10": 101, "r²SCAN": 98, "PBEsol": 97, "LDA": 104}, "C44_GPa": {"r²SCAN+rVV10": 95, "r²SCAN": 96, "PBEsol": 89, "LDA": 94}, "sound_speed_along_c_km_per_s": {"r²SCAN+rVV10": 8.35, "r²SCAN": 8.31, "PBEsol": 8.15, "LDA": 8.34}, "gap_eV": {"r²SCAN+rVV10": 1.73, "r²SCAN": 1.74, "PBEsol": 1.29, "LDA": 1.5, "HSE06": 2.69}, "lattice_constants_A": {"r²SCAN+rVV10": [3.148, 5.128], "r²SCAN": [3.155, 5.138], "PBEsol": [3.153, 5.138], "LDA": [3.124, 5.094]}, "what_explains_them_in_r²SCAN+rVV10": {"c_over_a": 1.629, "mean_u": 0.3763, "least_and_most_buckling_of_a_column_A": [0.54, 0.77], "volume_per_cation_site_A3": 22.01, "density_g_per_cm3": 5.74, "by_element": {"Ga": {"coordination": 3.9, "bond_A": 1.935, "bader_charge_e": 1.67, "born_charge_11_33_e": [2.66, 2.79], "shift_against_N_pm_per_MV_per_cm": 0.26, "shift_against_N_pm_per_percent_of_strain": 0.84}, "Zn": {"coordination": 3.9, "bond_A": 2.007, "bader_charge_e": 1.12, "born_charge_11_33_e": [1.88, 2.0], "shift_against_N_pm_per_MV_per_cm": 0.26, "shift_against_N_pm_per_percent_of_strain": 1.07}, "Si": {"coordination": 3.9, "bond_A": 1.772, "bader_charge_e": 3.14, "born_charge_11_33_e": [3.18, 3.27], "shift_against_N_pm_per_MV_per_cm": 0.16, "shift_against_N_pm_per_percent_of_strain": 0.42}, "N": {"coordination": 3.7, "bond_A": 1.901, "bader_charge_e": -1.83, "born_charge_11_33_e": [-2.62, -2.74]}}, "mean_stress_in_the_plane_GPa": 0.0, "effective_polar_frequency_11_33_per_cm": [552, 534], "ions'_part_of_the_permittivity_33": {"linear": 5.4, "between fields of ±1 MV/cm": 5.4}, "with_the_ions_clamped": {"e33_C_per_m2": -0.84, "C33_GPa": 483}, "ions'_part_of_e33_C_per_m2": {"linear": 1.58, "between strains of ±0.5%": 1.58}}}}, "changes": {"from": "GaN with Zn on 16.7% of the cation sites and Si on 16.7% of the cation sites, stress-free", "the wurtzite phase's static permittivity along c": {"r²SCAN+rVV10": 0.0, "r²SCAN": 0.0, "PBEsol": 0.0, "LDA": 0.0, "methods_agree_on_the_sign": "too close to tell"}, "the wurtzite phase's e33, in C/m²": {"r²SCAN+rVV10": 0.0, "r²SCAN": 0.0, "PBEsol": 0.0, "LDA": 0.0, "methods_agree_on_the_sign": "too close to tell"}, "the wurtzite phase's d33 with its plane clamped, in pm/V": {"r²SCAN+rVV10": 0.0, "r²SCAN": 0.0, "PBEsol": 0.0, "LDA": 0.0, "methods_agree_on_the_sign": "too close to tell"}, "the wurtzite phase's thickness coupling kt², in %": {"r²SCAN+rVV10": 0.0, "r²SCAN": 0.0, "PBEsol": 0.0, "LDA": -0.1, "methods_agree_on_the_sign": "too close to tell"}, "the wurtzite phase's C33, in GPa": {"r²SCAN+rVV10": 0, "r²SCAN": 0, "PBEsol": 0, "LDA": 0, "methods_agree_on_the_sign": "too close to tell"}}, "r²SCAN+rVV10_structure_of_the_wurtzite_phase": {"cell_A": [[9.445, 0.0, 0.0], [0.0, 10.906, 0.0], [0.0, 0.0, 10.255]], "fractional_positions": {"Ga": "0.9994 0.9929 0.9993; 0.1700 0.2488 0.0007; 0.0026 0.1666 0.2505; 0.0040 0.9967 0.5025; 0.1719 0.2492 0.5039; 0.0028 0.1654 0.7499; 0.1681 0.4172 0.7449; 0.9961 0.6658 0.2463; 0.1695 0.9166 0.2501; 0.0047 0.5006 0.5004; 0.0019 0.6670 0.7486; 0.1696 0.9119 0.7491; 0.3316 0.1642 0.2472; 0.4958 0.4190 0.2505; 0.4948 0.2492 0.5047; 0.3304 0.5019 0.0008; 0.4990 0.7498 0.9951; 0.5018 0.9208 0.2519; 0.5020 0.7539 0.5007; 0.4994 0.9159 0.7522; 0.8351 0.2514 0.9990; 0.6649 0.1696 0.2489; 0.6643 0.0031 0.5023; 0.8351 0.2480 0.5006; 0.6611 0.1703 0.7512; 0.8343 0.4171 0.7477; 0.6673 0.4990 0.9990; 0.8283 0.9182 0.2527; 0.6648 0.4995 0.5005; 0.8342 0.7529 0.5016; 0.6661 0.6655 0.7499; 0.8328 0.9189 0.7529", "Zn": "0.1671 0.4146 0.2513; 0.3364 0.9998 0.9960; 0.3343 0.9999 0.5057; 0.3366 0.1649 0.7534; 0.4982 0.4173 0.7485; 0.3345 0.6684 0.7450; 0.6650 0.0029 0.9980; 0.8269 0.7526 0.9992", "Si": "0.0016 0.5006 0.9999; 0.1706 0.7434 0.9980; 0.1617 0.7488 0.4969; 0.4980 0.2548 0.0007; 0.3347 0.6624 0.2485; 0.3277 0.4987 0.5011; 0.8351 0.4196 0.2475; 0.6676 0.6644 0.2545", "N": "0.9989 0.9960 0.1900; 0.1653 0.2470 0.1865; 0.0028 0.1656 0.4384; 0.1770 0.4240 0.4447; 0.0029 0.9988 0.6893; 0.1621 0.2532 0.6898; 0.0016 0.1646 0.9408; 0.1539 0.4236 0.9440; 0.9817 0.4983 0.1758; 0.1800 0.7383 0.1788; 0.0105 0.6698 0.4361; 0.1614 0.8954 0.4362; 0.9991 0.5016 0.6869; 0.1593 0.7483 0.6654; 0.0195 0.6551 0.9491; 0.1590 0.8913 0.9419; 0.3337 0.9958 0.1925; 0.5007 0.2563 0.1774; 0.3335 0.1714 0.4326; 0.4847 0.4292 0.4392; 0.3318 0.9929 0.6962; 0.5037 0.2507 0.6845; 0.3471 0.1816 0.9511; 0.4972 0.4107 0.9535; 0.3369 0.5147 0.1914; 0.5009 0.7312 0.2019; 0.3172 0.6609 0.4283; 0.5059 0.9134 0.4359; 0.3274 0.5009 0.6680; 0.5071 0.7496 0.6825; 0.3218 0.6691 0.9445; 0.5017 0.9094 0.9377; 0.6673 0.0042 0.1934; 0.8326 0.2677 0.1918; 0.6658 0.1732 0.4358; 0.8381 0.4200 0.4202; 0.6678 0.0030 0.6898; 0.8345 0.2509 0.6893; 0.6554 0.1885 0.9438; 0.8485 0.4266 0.9419; 0.6789 0.5056 0.2002; 0.8170 0.7431 0.2011; 0.6678 0.6643 0.4257; 0.8338 0.9181 0.4412; 0.6744 0.5019 0.6837; 0.8351 0.7494 0.6892; 0.6593 0.6591 0.9378; 0.8365 0.9187 0.9362"}}, "run_times": ["one phase's search with PET-MAD, and its r²SCAN+rVV10 relaxations in our DFT code, 2 runs (96 atoms): 119 to 159 s each on 8 vCPUs (AMD EPYC).", "one phase's r²SCAN+rVV10 relaxations in our DFT code as a clamped film, with starts and steps from PET-MAD (96 atoms): 117 s on 8 vCPUs (Intel Xeon).", "r²SCAN+rVV10 relaxations and responses to fields and strains, for 1 phase, in our DFT code (96 atoms): 109 s on one H100.", "the phases relaxed again in r²SCAN, in our DFT code, with steps from PET-MAD (96 atoms): 92 s on 8 vCPUs (Intel Xeon).", "r²SCAN relaxations and responses to fields and strains, for 1 phase, in our DFT code (96 atoms): 4,519 s on 16 vCPUs (Intel Xeon).", "the phases relaxed again in PBEsol, in our DFT code, with steps from PET-MAD (96 atoms): 79 s on 8 vCPUs (Intel Xeon).", "PBEsol relaxations and responses to fields and strains, for 1 phase, in our DFT code (96 atoms): 2,243 s on 16 vCPUs (Intel Xeon).", "the phases relaxed again in LDA, in our DFT code, with steps from PET-MAD (96 atoms): 65 s on 8 vCPUs (AMD EPYC).", "LDA relaxations and responses to fields and strains, for 1 phase, in our DFT code (96 atoms): 2,770 s on 16 vCPUs (Intel Xeon).", "HSE06 single points in our DFT code, with a search for lower electronic states (96 atoms): 397 s on 16 vCPUs (Intel Xeon)."]}